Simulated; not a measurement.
{"formula": "BaMn2(P2O7)2", "space_group": "P-1", "property": "lattice thermal conductivity", "of": {"temperature_K": 600}, "method": {"name": "the phonons' Boltzmann equation with three-phonon, four-phonon and isotope scattering but none by spins, and wave-like tunnelling between branches, on forces from r²SCAN+U", "program": "The DFT code, phono3py 4.13 and FourPhonon 1.3, with our own scripts for the force constants", "known_error": "In our test of r²SCAN near 300 K on 44 crystals that are bonded in three dimensions, it lay typically 13% above single crystals' measured values and 50% above polycrystals', and one in ten was off by a factor of 2. None of those was a metal or a magnet, or held hydrogen."}, "notes": ["The crystal is taken as perfectly ordered, and any mixing of its elements on one kind of site, as in a solid solution, would usually lower the conductivity, and greatly if their masses differ widely.", "The conductivity is a mean over directions, for the perfect lattice as it is at 0 K, whether or not that survives to this temperature.", "The force constants were fitted to the forces in 142 randomly displaced supercells, with Born charges found by perturbation theory with PBEsol+U, on the crystal as relaxed in that, with a U of 3.9 eV on Mn.", "The forces are those of the antiferromagnetic state that was calculated, at 0 K. Heat that the spins carry is left out, and so is their scattering of phonons. That scattering would lower the lattice's part, above all where the spins are disordered. In our test at 300 K, MnF₂, MnO and MnTe, and NiO and Fe₂O₃ with a U, came out at 0.7 to 1.4 times their measured conductivities, but Cr₂O₃ at 3.4 times.", "The strongest bonds set the cubic forces' share, which says little of a loosely held atom.", "The carriers' medians are weighted by the heat that each mode carries, and that of the free path needn't be the product of the other two. These medians follow whichever modes still carry the heat, so more scattering can raise them.", "Branches are counted from the lowest at each wavevector.", "The phonons' mesh has 245 wavevectors, and a listed mode's share of the heat is that of all its equivalent wavevectors together. The modes nearest Γ also stand for the longer waves that the mesh misses, so their shares, and those of the lowest frequencies, depend on the mesh.", "Tunnelling between branches is in the conductivity, and is left out of the shares of the heat and of the medians.", "The heat capacity and the diffusivity too are the vibrations' alone.", "Wavevectors q are in the reciprocal axes of the conventional cell.", "The remaining notes are on the crystal's structure and ground state.", "In our tests on oxides, the gap in r²SCAN with a U missed measured ones by 0.5 eV on average, and was about as often too wide as too narrow.", "r²SCAN+U can choose the wrong magnetic order, or give one to a crystal that really has none."], "structure": {"cell": {"a": 6.038, "b": 6.101, "c": 8.196, "alpha": 96.87, "beta": 100.2, "gamma": 105.08}, "sites": [["Ba", "1a", 0, 0, 0], ["Mn", "2i", 0.3798, 0.6918, 0.2324], ["P", "2i", 0.1764, 0.4697, 0.8028], ["P", "2i", 0.4797, 0.2448, 0.3356], ["O", "2i", 0.0726, 0.6872, 0.269], ["O", "2i", 0.2028, 0.647, 0.9546], ["O", "2i", 0.2558, 0.6036, 0.6566], ["O", "2i", 0.3164, 0.3664, 0.2372], ["O", "2i", 0.3288, 0.3059, 0.836], ["O", "2i", 0.4339, 0.0157, 0.2172], ["O", "2i", 0.4532, 0.2299, 0.5105]], "relaxed_in": "r²SCAN+U (U = 1.7 eV on Mn)", "starting_structure": "a guess, made by putting other elements into another crystal's structure, and relaxing or resizing it with learned potentials"}, "values": {"conductivity_W_per_m_K": 1.8, "conductivity_by_axis_W_per_m_K": {"a": 2.1, "b": 2.1, "c": 1.3}, "principal_conductivities_W_per_m_K": [1.3, 1.9, 2.2], "isotopically_pure_conductivity_W_per_m_K": 1.8, "conductivity_in_100_nm_grains_W_per_m_K": 1.6, "conductivity_by_axis_within_one_100_nm_grain_W_per_m_K": {"a": 1.9, "b": 1.9, "c": 1.1}, "frequency_below_which_heat_is_carried_in_100_nm_grains_cm-1": {"50%": 85, "90%": 507}, "percent_of_heat_by_the_lowest_three_branches_in_100_nm_grains": 47, "lattice_thermal_diffusivity_mm2_per_s": 0.68, "isochoric_heat_capacity_MJ_per_m3_K": 2.65, "heat_carriers": {"median_free_path_nm": 4.4, "median_speed_km_per_s": 2.5, "median_lifetime_ps": 2.2, "percent_of_heat_capacity_that_carries_half_the_heat": 1.6}, "frequency_below_which_heat_is_carried_cm-1": {"50%": 78, "90%": 399}, "percent_of_heat_by_frequency_cm-1": {"0 to 100": 59, "100 to 200": 18, "200 to 300": 7, "300 to 400": 5, "400 to 500": 1, "500 to 600": 3, "600 to 700": 1, "700 to 800": 0, "800 to 900": 0, "900 to 1000": 1, "over 1000": 5}, "percent_of_heat_by_branch": {"1": 13, "2": 24, "3": 15, "4": 6, "5": 3, "6": 4, "7 to 63": 35}, "modes_that_carry_the_most_heat": [{"branch": 2, "at": "q = (0, 0, 1/5)", "equivalent_wavevectors": 2, "frequency_cm-1": 27, "speed_km_per_s": 3.1, "lifetime_ps": 23, "percent_of_heat": 3.5}, {"branch": 3, "at": "q = (0, 1/7, 0)", "equivalent_wavevectors": 2, "frequency_cm-1": 53, "speed_km_per_s": 6.2, "lifetime_ps": 5.2, "percent_of_heat": 3.1}, {"branch": 1, "at": "q = (0, 0, 1/5)", "equivalent_wavevectors": 2, "frequency_cm-1": 23, "speed_km_per_s": 2.6, "lifetime_ps": 24, "percent_of_heat": 2.7}, {"branch": 2, "at": "q = (1/7, 0, 0)", "equivalent_wavevectors": 2, "frequency_cm-1": 30, "speed_km_per_s": 3.6, "lifetime_ps": 11, "percent_of_heat": 2.3}, {"branch": 3, "at": "q = (1/7, 0, 0)", "equivalent_wavevectors": 2, "frequency_cm-1": 51, "speed_km_per_s": 4.8, "lifetime_ps": 5.3, "percent_of_heat": 1.9}, {"branch": 2, "at": "q = (1/7, 0, −1/5)", "equivalent_wavevectors": 2, "frequency_cm-1": 37, "speed_km_per_s": 3.6, "lifetime_ps": 8.9, "percent_of_heat": 1.8}, {"branch": 1, "at": "q = (0, 1/7, 0)", "equivalent_wavevectors": 2, "frequency_cm-1": 27, "speed_km_per_s": 3.2, "lifetime_ps": 12, "percent_of_heat": 1.8}, {"branch": 1, "at": "q = (1/7, 0, 0)", "equivalent_wavevectors": 2, "frequency_cm-1": 26, "speed_km_per_s": 3.1, "lifetime_ps": 11, "percent_of_heat": 1.8}], "heat_capacity_weighted_anharmonic_linewidth_percent_of_frequency": 3.3, "cubic_forces_at_classical_thermal_displacements_percent_of_harmonic": 18, "four_phonon_percent_of_heat_carrying_phonons_scattering": 13, "tunnelling_percent_of_conductivity": 26}, "ground_state": {"method": "r²SCAN+U", "program": "dft", "energy_above_hull_meV_per_atom": 0, "magnetic_order": "antiferromagnetic"}, "notes_on_the_results": {"notes": ["The direction of the lowest principal value lies 7° from c.", "The conductivity would be 13% higher without four-phonon scattering, and unchanged in the relaxation-time approximation.", "Our own correction for the longest sound waves, which phono3py's mesh samples poorly, gives 11% of the conductivity.", "The grains' walls are taken to scatter every phonon. The conductivity in grains includes 0.46 W/(m K) of tunnelling, which was calculated again with the walls' scattering added to the modes' widths. The values by axis within one grain include tunnelling.", "Tunnelling isn't calculated again for the mean values without four-phonon scattering and with one isotope of each element, but is held at 0.46 W/(m K).", "By the fitted force constants, the lowest optical mode at Γ is 69 cm⁻¹, with 76% of its kinetic energy on Ba and 11% on O; and the lowest mode of the waves that double the cell, at q = (1/2, 1/2, 1/2), is 38 cm⁻¹, with 73% of its kinetic energy on Ba and 18% on O. Under 40 cm⁻¹ the fit can be off by tens of cm⁻¹, and can hide a weak instability. A mode can be low because its atoms are heavy, so these shares needn't show which atom is held most loosely.", "A separate calculation of its harmonic spectrum, by frozen waves, found no imaginary mode at its own wavevectors."]}, "run_times": {"this_property": ["Drawing of randomly displaced supercells: 4 s on 4 vCPUs (Intel Xeon).", "r²SCAN+U single point, 146 runs (spin-polarised): from 12 s (63 atoms, 6 k-points) to 81 s (105 atoms, 12 k-points) on 16 vCPUs, summing to 93 min.", "PBEsol+U single point, 4 runs (21 atoms, spin-polarised): from 15 s (18 k-points, light settings) to 31 s (36 k-points) on 4 vCPUs (AMD EPYC), summing to 88 s.", "PBEsol+U single point (21 atoms, 144 k-points, spin-polarised): 34 s on 16 vCPUs (AMD EPYC).", "PBEsol+U search for the lowest filling of the orbitals, 2 runs (21 atoms, 12 k-points, spin-polarised, light settings): 17 to 18 s each on 4 vCPUs (AMD EPYC).", "PBEsol+U relaxation (21 atoms, 36 k-points, spin-polarised, 9 steps): 25 s on 16 vCPUs (AMD EPYC).", "PBEsol+U single point with band energies, 3 runs (21 atoms, 144 k-points, spin-polarised): from 20 s (bands at 15 k-points) to 65 s (bands at 158 k-points) on 16 vCPUs (AMD EPYC), summing to 2.0 min.", "PBEsol+U DFPT permittivity and Born charges with their ground state (21 atoms, 64 k-points, further k-points of its own for the field's response, spin-polarised): 47 s on 16 vCPUs (AMD EPYC).", "phono3py and FourPhonon, phonon Boltzmann transport with three-phonon scattering and randomly sampled four-phonon processes, after a fit of force constants to given forces (21 atoms, 245 three-phonon q-points): 13 min on 16 vCPUs (AMD EPYC).", "Together these used 29 vCPU-hours."]}}